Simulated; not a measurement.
{"formula": "MgTiCoNi", "space_group": "F-43m", "property": "magnetocrystalline anisotropy and orbital moments", "method": {"name": "r²SCAN with spin–orbit coupling, in the projected form, by second variation, summed by tetrahedra", "program": "dft", "known_error": "On 20 ferromagnetic metals in our tests, given their measured structures and orders, it had the measured easy direction for 16 and the anisotropy constant within a factor of two for 10, but another order can reverse its sign. r²SCAN has no unique form for spins that can tilt. On 60 random magnets with small cells, in the DFT code but with smearing, older PAW data and coarser k-meshes, the spin–orbit part in its multicollinear form, which we trust less, differed from the projected form's by a median of 21%, and had the other sign for 6. In the projected form, second variation came within 10% of self-consistent runs for 56 of the 58 of those that had both."}, "notes": ["The anisotropy is for 0 K, and includes the dipolar energy. We haven't tested the orbital moments against measurements.", "The remaining notes are on the crystal's structure and ground state.", "r²SCAN puts the magnetic metals Cr, Fe and Co too low in energy beside many of their compounds, so one that has been made can seem unstable, most of all where that element is among its competing phases.", "r²SCAN can give a metal moments that are too large, or that the real one lacks, and can choose the wrong order."], "values": {"anisotropy_constant_MJ_per_m3": -0.19, "anisotropy_energy_meV_per_magnetic_atom": -0.063, "easy_plane_at_right_angles_to": "c", "direction_is_clear_of_the_k_point_error": true, "orbital_moments_μB": {"spins along c": {"Co": 0.047, "Ni": 0.021}, "spins along a": {"Co": 0.047, "Ni": 0.01}}}, "structure": {"cell": {"a": 5.979}, "sites": [["Mg", "4a", 0, 0, 0], ["Ti", "4b", 0.5, 0.5, 0.5], ["Co", "4c", 0.25, 0.25, 0.25], ["Ni", "4d", 0.75, 0.75, 0.75]], "relaxed_in": "r²SCAN", "starting_structure": "a calculated one from the Alexandria database"}, "ground_state": {"method": "r²SCAN", "program": "dft", "energy_above_hull_meV_per_atom": 78, "magnetic_order": "antiferromagnetic"}, "notes_on_the_results": {"notes": ["In the calculated order, spins are opposed in 2/3 of the Co–Co pairs at 4.23 Å and in none at 5.98 Å. The real crystal's pattern can be another.", "Spin–orbit coupling is added to the collinear state by second variation. In r²SCAN the spin moments within atomic spheres are Co ±1.39, Ni ±0.22 μB.", "The spins lie in the plane at right angles to c. Along c they cost 0.063 meV per magnetic atom more, so K = −0.188 MJ/m³, to within about 0.006 from the k-points and how they are summed. The order has less symmetry than the crystal, and this is for the domain whose spins are reversed by the shortest step along [011] and kept by that along [110].", "In meV per magnetic atom, the energy along a less that along c is made of −0.054 from spin–orbit coupling in second variation with smearing, +0.000 from removing the smearing and −0.008 from the dipolar fields between the atoms (without a sample's shape). Half the change in each element's spin–orbit energy is Mg +0.001, Ti +0.006, Co −0.034, Ni −0.026. That splits what two elements cause together equally between them, and would add up to the first part if second order were exact.", "Orbital moments are means over a site's atoms, projected on orthogonalised (Löwdin) atomic orbitals, in second variation, and positive where parallel to the atom's spin.", "The dipolar part is summed over the spin density of the run without spin–orbit coupling. It leaves out each atom's field on itself, taking an atom to be all the points that lie nearest to it.", "In its projected form, r²SCAN sees the spin density only along the direction that is being tested, so a tilt of the spins away from that direction has no exchange field.", "The finest k-mesh has 4,536 points. The directions' energies are summed on it by tetrahedra, which have no smearing but converge more slowly with the k-mesh. The density, the spin and orbital moments and the elements' shares have a Gaussian smearing of 0.1 eV. The PAW data and the cutoff, of 561 eV, are the defaults of the DFT code."]}, "run_times": {"this_property": ["r²SCAN single point (8 atoms, 567 k-points, spin-polarised): 42 s on 4 vCPUs (Intel Xeon).", "NumPy and SciPy, dipolar sum over the spin density: 4 s on 4 vCPUs (Intel Xeon).", "r²SCAN single point with force-theorem magnetic anisotropy, continued from the converged state (8 atoms, 567 k-points, 4,536-point k-mesh for the non-self-consistent bands, spin-polarised): 6.6 min on 4 vCPUs (Intel Xeon).", "Together these used 30 vCPU-minutes."]}}